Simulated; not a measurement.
{"formula": "LiAg2ScF6", "space_group": "P2_1/c", "property": "spin–orbit splittings at the band edges", "method": {"name": "r²SCAN with spin–orbit coupling", "program": "dft", "known_error": "In our tests on 11 semiconductors with no atom heavier than tellurium, r²SCAN's split-off energies were typically 5% under the measured ones (in Carrier and Wei, arXiv:cond-mat/0403409), while its gaps are usually too narrow, and its spin splittings have had only one test against measurement (Sakano et al., arXiv:1205.3005)."}, "notes": ["The bands, and so the gap, were made self-consistent with spin–orbit coupling, with no atom moved.", "The crystal has an inversion, which with time reversal keeps every level twofold, so no band's spins are split.", "Coordinates of k are in the reciprocal axes of the conventional cell.", "The remaining notes are on the crystal's structure and ground state.", "r²SCAN puts Cu's and Ag's filled d levels too high, so such a compound's gap is typically 1 to 2 eV too narrow, and can close."], "values": {"r²SCAN_gap_without_the_coupling_eV": 2.94, "r²SCAN_gap_with_the_coupling_eV": 2.83, "valence_top_at": "zone-boundary point k = (0.5, 0.5, −0.5)", "conduction_bottom_at": "Γ", "valence_spin_splitting_meV": 0, "valence_spin_splitting_coefficient_α_eV_Å": 0, "conduction_spin_splitting_meV": 0, "conduction_spin_splitting_coefficient_α_eV_Å": 0}, "structure": {"cell": {"a": 5.58, "b": 5.622, "c": 9.65, "beta": 125.07}, "sites": [["Li", "2a", 0, 0, 0], ["Ag", "4e", 0.2414, 0.0317, 0.7499], ["Sc", "2d", 0.5, 0, 0.5], ["F", "4e", 0.1757, 0.214, 0.4607], ["F", "4e", 0.2461, 0.7153, 0.4585], ["F", "4e", 0.3287, 0.0164, 0.2505]], "relaxed_in": "r²SCAN", "starting_structure": "a calculated one from the Alexandria database"}, "ground_state": {"method": "r²SCAN", "program": "dft", "energy_above_hull_meV_per_atom": 5, "magnetic_order": "none"}, "notes_on_the_results": {"notes": ["Without the coupling, neither edge is a threefold level that lies clear of the other bands, so no split-off energy is given."]}, "run_times": {"this_property": ["r²SCAN+SOC single point with band energies (20 atoms, 36 k-points, with a search for the band edges over many further k-points): 12 s on 16 vCPUs (Intel Xeon)."]}}